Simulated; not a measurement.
{"formula": "Fr2MoOF5", "space_group": "I4mm", "property": "band gap", "method": {"name": "HSE06, without phonons or spin–orbit coupling", "program": "dft", "known_error": "In our one test on a magnet of a 4d or 5d metal HSE06's gap was about 2 eV wider than the measured one, and in 44 magnetic insulators of 3d metals it missed by 0.7 eV on average."}, "notes": ["Excitations within a partly filled d shell can absorb light far below this gap.", "Spin–orbit coupling, which is left out, may change this gap.", "An atomic sphere holds only a third to three quarters of a 4d or 5d ion's spin.", "Coordinates of k are in the reciprocal axes of the conventional cell.", "The remaining notes are on the crystal's structure and ground state.", "Nearly all the compounds of Fr from which the hull is built are copies of like elements' compounds, so a missing competing phase is likelier than usual.", "The gap in r²SCAN+U may be too narrow, but a U on Mo or W can also open a gap in a crystal that is really a metal.", "r²SCAN+U can choose the wrong magnetic order, or give one to a crystal that really has none.", "A U can give moments to a compound with one d electron that really has none, as it does the metal SrVO₃, and VO₂, whose ions really pair."], "caution": "The crystal's structure or ground state is in some doubt; see the notes after the results.", "structure": {"cell": {"a": 6.626, "c": 9.248}, "sites": [["Fr", "4b", 0, 0.5, 0], ["Mo", "2a", 0, 0, 0.2385], ["O", "2a", 0, 0, 0.0542], ["F", "2a", 0, 0, 0.4561], ["F", "8c", 0.209, 0.209, 0.2607]], "relaxed_in": "r²SCAN+U (U = 2.7 eV on Mo)", "starting_structure": "a guess, made by putting other elements into another crystal's structure, with its cell estimated from like compounds, by learned potentials and a fit to DFT's volumes"}, "values": {"band_gap_eV": 3.31, "gap_type": "direct", "valence_top_at": "zone-boundary point k = (0.5, 0.5, 0)", "conduction_bottom_at": "zone-boundary point k = (0.5, 0.5, 0)", "least_direct_gap_eV": 3.31, "band_gap_with_spin_orbit_eV": null, "sizes_of_the_largest_moments_within_atomic_spheres_μB": {"Mo": 0.45}}, "ground_state": {"method": "r²SCAN+U", "program": "dft", "energy_above_hull_meV_per_atom": 0, "band_gap_eV": 2.76, "band_gap_with_spin_orbit_eV": 2.73, "magnetic_order": "ferromagnetic", "kind_of_order_is_decided_in_this_method": false}, "notes_on_the_results": {"notes": ["Both edges belong to the majority spin.", "The valence bands are as high at the zone-boundary point k = (0.5, 0.5, 0.5), to within 0.01 eV.", "HSE06 with spin–orbit coupling isn't set up here for magnets. The change that the coupling makes in r²SCAN+U would leave a gap of 3.28 eV, but what it does to this partly filled shell there needn't hold in HSE06.", "The remaining notes are on the crystal's structure and ground state.", "The magnetic order is undecided, since the lowest states are too close to rank with confidence.", "The gap depends on the order: in r²SCAN+U and on the same k-points, another state, with opposed spins and no net moment, has a gap that is 0.07 eV wider."]}, "run_times": {"this_property": ["HSE06 single point with band energies (9 atoms, 75 k-points, bands at 4 k-points, spin-polarised): 53 s on 32 vCPUs (Intel Xeon)."]}}